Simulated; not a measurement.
{"material": "amorphous SiO₂/largely crystalline HfO₂ with an oxide layer of 50% Ge and 50% Mo", "family": "dipole layers between amorphous silica and largely crystalline hafnia", "design": {"dopant": "Mo", "codopant": "Ge", "share": 50}, "added_cations_1e14_per_cm2": {"Ge": 3.63, "Mo": 3.63}, "method": "Learned potentials made this structure. NEP89 quenched the two films, and PET-MAD relaxed them, and then, with every mass set to 25 u, melted the middle of the stack at 5000 K, held it at 3200 K for 4.5 ps, cooled it to 1400 K in 9 ps and then to 100 K, and relaxed it. r²SCAN at 500 eV (PAW, Γ point, dipole correction) then relaxed it for up to 12 steps, towards 0.12 eV/Å. Atoms tagged 0 stayed where the potentials put them, and those tagged 2 moved as one body. The undoped stacks' and crystalline oxides' values were calculated beforehand in the DFT code, with the same PAW files. A threshold shift is the vacuum step of a blank, which is the same stack with a layer of HfO₂, less this stack's.", "check_against_measurements": "This method missed its check: for six elements, differences between mean shifts were 0.32 V off, where 0.25 was allowed and predicting no change gives 0.44. That supports a large change's direction, and not its size. The other quantities are unchecked. No measured shift was compared for Ge. No measured shift was compared for Mo.", "limits": "There is no silicon channel, gate metal or fixed charge, and the layer was put at the interface by hand. The potentials have no explicit long-range electrostatics. PET-MAD's energies favour large dipoles more than r²SCAN's do, so it probably exaggerates differences between layers. The slab's free faces can set its gap. The melt's height is fixed by an assumed volume for each oxide, which the added thickness mostly repeats.", "note": "This is one small glass. Its step scatters from glass to glass by 0.6 to 1.2 V, depending on the layer, so only the mean of many is a prediction. A state's shares are as the DFT code divides it among the atoms, and another division would give other shares.", "zero_of_the_shifts": "The blank only adds HfO₂ to HfO₂, which should shift nothing, yet its vacuum step lies 0.26 ± 0.05 V from that of the stack with no layer, for an unknown cause. So the zero of these shifts is unsure by about that much, and those from the blank were mostly more negative than the measured ones.", "threshold_shift_of_all_cells_V": {"mean": -0.362, "standard_error": 0.067, "cells": 127, "mean_from_the_stack_with_no_layer": -0.097}, "r2SCAN": {"vacuum_step_hafnia_less_silica_eV": 0.056, "slab_gap_eV": 2.41, "highest_filled_state_shares": {"Si": 0.0, "O": 0.96, "Hf": 0.04, "Mo": 0.0, "Ge": 0.0}, "lowest_empty_state_shares": {"Si": 0.02, "O": 0.42, "Hf": 0.01, "Mo": 0.51, "Ge": 0.04}, "threshold_shift_V": -2.198, "largest_force_left_eV_per_angstrom": 0.643, "dopants": {"Ge": {"effective_coordination_number": 4.19, "oxygen_bond_angstrom": 1.803, "share_of_its_oxygens_on_Si": 0.38, "share_of_its_oxygens_on_Hf": 0.5}, "Mo": {"effective_coordination_number": 3.88, "oxygen_bond_angstrom": 1.769, "share_of_its_oxygens_on_Si": 0.12, "share_of_its_oxygens_on_Hf": 0.62}}, "Si_O_Si_bridges": 43, "oxygens_on_one_Si": 10, "O_O_bonds": 0}, "structure_from_the_learned_potentials": {"cell_angstrom": [10.5, 10.5, 30.0], "elements": "Si Si O O O Si O Si Si O O Si O O Si O O O O O O Si O O Si Si Si Si O O O Si O O O O Si O Si O O O O O Si O O O Si O O Si O Si O O Si O O O Si O Si O O O O O Si O Si O Hf O Hf O O O O O O O O O Hf Hf Hf Hf O O O O O O O Hf Hf Hf O O O O O Hf Hf O O O O Hf O Hf O O O Hf O Hf Hf O Hf O O Hf O O O O Hf Hf Hf O Hf O O O O O Hf O Hf O O O Mo Mo Ge O O O O O O O O O O Mo O Ge O Mo Ge O O O O O O O Ge O", "tags": "1101001110111000010010110100001001100010000000110111110001011111001110111111111111212121212221121122212222212222121221221212122121211121211112221111111111111111111111111111", "positions_angstrom": [[6.504, 0.198, 14.311], [5.646, 7.499, 9.581], [6.332, 1.3, 5.26], [1.742, 4.176, 18.173], [5.314, 8.679, 8.467], [4.929, 1.329, 6.113], [5.028, 2.022, 11.659], [8.289, 3.799, 10.661], [9.823, 1.161, 11.74], [9.841, 3.925, 6.987], [2.978, 5.929, 12.258], [0.588, 10.249, 14.063], [1.222, 3.838, 11.546], [1.359, 10.039, 5.506], [8.41, 9.022, 7.454], [3.289, 8.158, 5.687], [5.456, 6.79, 6.483], [9.463, 6.248, 13.599], [3.045, 9.826, 7.699], [9.927, 9.384, 7.025], [4.494, 6.353, 10.035], [8.284, 3.799, 7.448], [2.9, 2.278, 10.225], [0.639, 8.985, 12.972], [10.483, 0.13, 6.152], [9.402, 6.428, 12.041], [7.74, 1.018, 6.034], [6.879, 6.454, 7.177], [4.402, 2.863, 6.193], [0.426, 1.409, 7.022], [0.726, 1.208, 10.928], [3.821, 6.833, 6.466], [3.861, 0.31, 5.423], [8.468, 8.801, 18.828], [10.301, 0.968, 13.279], [8.003, 7.577, 6.849], [0.567, 2.962, 7.413], [3.082, 6.84, 7.944], [1.33, 2.615, 10.407], [7.867, 2.301, 7.021], [8.279, 9.181, 9.046], [9.19, 0.723, 5.28], [6.716, 6.516, 8.797], [3.444, 5.372, 5.839], [4.472, 10.071, 8.473], [1.948, 3.514, 6.839], [6.982, 1.432, 13.321], [4.329, 0.082, 9.975], [2.856, 9.693, 6.069], [8.72, 7.765, 11.394], [9.137, 2.542, 11.247], [3.364, 5.751, 9.055], [5.614, 8.132, 11.069], [6.182, 2.65, 12.545], [8.104, 3.951, 9.04], [0.556, 2.949, 9.031], [3.469, 4.04, 6.789], [0.185, 8.893, 10.136], [7.447, 10.14, 6.816], [4.852, 0.342, 14.379], [3.549, 10.198, 13.628], [3.146, 0.422, 12.232], [1.756, 5.363, 11.404], [5.271, 6.529, 13.092], [3.98, 4.497, 8.294], [5.157, 0.792, 7.647], [2.006, 5.44, 9.811], [6.919, 3.622, 11.491], [3.834, 1.202, 11.002], [7.414, 4.981, 6.753], [9.084, 9.058, 10.454], [8.87, 10.43, 11.278], [3.101, 3.92, 19.677], [7.52, 0.876, 18.638], [4.618, 8.642, 17.844], [4.747, 5.238, 20.19], [5.767, 7.897, 21.15], [6.149, 2.397, 16.274], [7.175, 3.462, 18.673], [8.996, 7.796, 16.236], [3.334, 6.821, 18.391], [7.598, 5.726, 19.784], [2.261, 9.501, 24.732], [5.303, 1.412, 20.279], [2.259, 2.817, 23.206], [1.809, 0.307, 17.823], [5.758, 8.066, 23.212], [8.823, 9.605, 16.747], [4.009, 6.662, 22.726], [2.372, 5.522, 20.689], [9.26, 9.497, 24.736], [7.509, 9.184, 22.919], [2.258, 1.44, 24.679], [1.074, 6.57, 16.326], [9.398, 7.924, 21.071], [4.011, 0.151, 24.304], [9.643, 6.032, 15.653], [9.045, 4.453, 19.128], [2.26, 6.691, 24.681], [0.509, 9.184, 22.916], [0.512, 6.663, 22.725], [1.591, 10.386, 19.819], [0.509, 3.934, 22.913], [5.759, 2.817, 23.206], [7.51, 0.15, 24.305], [2.257, 4.249, 24.733], [7.508, 6.664, 22.726], [5.246, 10.42, 17.518], [4.008, 1.413, 22.722], [7.51, 5.4, 24.305], [0.512, 1.412, 22.721], [9.26, 2.816, 23.206], [3.326, 1.378, 18.659], [5.761, 4.245, 24.735], [10.232, 5.254, 20.446], [4.009, 5.401, 24.307], [7.511, 1.412, 22.722], [5.968, 5.107, 18.602], [0.51, 5.4, 24.304], [9.26, 6.687, 24.679], [10.363, 9.219, 19.798], [4.01, 3.935, 22.918], [0.666, 7.427, 19.05], [9.26, 8.066, 23.21], [4.024, 9.16, 19.744], [4.013, 9.187, 22.915], [9.26, 1.436, 24.675], [9.412, 0.312, 20.67], [2.261, 8.067, 23.209], [3.942, 7.125, 20.524], [0.51, 0.151, 24.302], [3.18, 3.963, 15.657], [3.517, 0.648, 20.596], [2.574, 2.53, 20.971], [5.759, 9.495, 24.74], [1.524, 1.837, 16.523], [9.26, 4.247, 24.733], [10.356, 10.245, 17.998], [5.565, 1.731, 18.324], [4.999, 7.963, 15.835], [7.503, 7.631, 20.182], [5.761, 1.435, 24.673], [7.51, 3.935, 22.916], [5.757, 6.686, 24.681], [8.75, 1.619, 19.701], [5.927, 7.649, 14.353], [4.104, 7.401, 11.942], [7.397, 0.027, 15.633], [0.57, 6.577, 11.608], [6.674, 9.178, 13.625], [5.655, 3.641, 13.747], [4.592, 3.575, 18.333], [5.814, 5.165, 16.501], [3.929, 8.622, 13.343], [2.179, 10.423, 14.482], [2.039, 7.896, 21.125], [10.288, 9.99, 15.403], [6.422, 3.893, 15.425], [7.206, 6.66, 14.856], [0.874, 6.456, 20.867], [9.178, 5.263, 17.419], [1.698, 3.635, 16.407], [1.191, 8.378, 11.448], [0.392, 4.234, 15.392], [8.112, 4.148, 15.218], [9.905, 2.459, 18.651], [5.952, 7.308, 18.627], [2.493, 8.976, 17.273], [2.811, 8.242, 10.936], [8.963, 5.179, 11.144], [1.795, 7.32, 17.678], [8.618, 2.948, 20.867]]}, "structure_after_r2SCAN": {"cell_angstrom": [10.5, 10.5, 30.0], "elements": "Si Si O O O Si O Si Si O O Si O O Si O O O O O O Si O O Si Si Si Si O O O Si O O O O Si O Si O O O O O Si O O O Si O O Si O Si O O Si O O O Si O Si O O O O O Si O Si O Hf O Hf O O O O O O O O O Hf Hf Hf Hf O O O O O O O Hf Hf Hf O O O O O Hf Hf O O O O Hf O Hf O O O Hf O Hf Hf O Hf O O Hf O O O O Hf Hf Hf O Hf O O O O O Hf O Hf O O O Mo Mo Ge O O O O O O O O O O Mo O Ge O Mo Ge O O O O O O O Ge O", "tags": "1101001110111000010010110100001001100010000000110111110001011111001110111111111111212121212221121122212222212222121221221212122121211121211112221111111111111111111111111111", "positions_angstrom": [[6.43, 0.48, 14.297], [5.628, 7.486, 9.586], [6.332, 1.3, 5.26], [1.29, 4.384, 18.014], [5.314, 8.679, 8.467], [4.929, 1.329, 6.113], [5.32, 2.016, 11.203], [8.289, 3.895, 10.658], [9.785, 1.249, 11.732], [9.841, 3.925, 6.987], [3.003, 6.023, 12.281], [0.569, 10.454, 14.111], [1.247, 3.916, 11.554], [1.359, 10.039, 5.506], [8.41, 9.022, 7.454], [3.289, 8.158, 5.687], [5.456, 6.79, 6.483], [9.092, 6.309, 13.491], [3.045, 9.826, 7.699], [9.927, 9.384, 7.025], [4.492, 6.35, 10.014], [8.284, 3.799, 7.448], [2.921, 2.387, 10.184], [0.593, 9.115, 13.082], [10.483, 0.13, 6.152], [9.337, 6.48, 11.969], [7.74, 1.018, 6.034], [6.879, 6.454, 7.177], [4.402, 2.863, 6.193], [0.426, 1.409, 7.022], [0.725, 1.309, 10.986], [3.821, 6.833, 6.466], [3.861, 0.31, 5.423], [7.944, 9.082, 18.509], [10.189, 1.068, 13.284], [8.003, 7.577, 6.849], [0.567, 2.962, 7.413], [3.082, 6.84, 7.944], [1.349, 2.689, 10.419], [7.867, 2.301, 7.021], [8.279, 9.181, 9.046], [9.19, 0.723, 5.28], [6.716, 6.516, 8.797], [3.444, 5.372, 5.839], [4.472, 10.071, 8.473], [1.948, 3.514, 6.839], [6.89, 1.702, 13.299], [4.206, 0.047, 9.956], [2.856, 9.693, 6.069], [8.689, 7.826, 11.332], [9.069, 2.604, 11.239], [3.353, 5.754, 9.062], [5.587, 8.129, 11.076], [6.08, 2.819, 12.386], [8.104, 3.951, 9.04], [0.556, 2.949, 9.031], [3.469, 4.04, 6.789], [0.206, 8.96, 10.211], [7.447, 10.14, 6.816], [4.798, 0.593, 14.37], [3.543, 10.43, 13.596], [3.246, 0.732, 12.228], [1.761, 5.455, 11.447], [5.243, 6.724, 13.271], [3.98, 4.497, 8.294], [5.157, 0.792, 7.647], [1.985, 5.54, 9.844], [6.955, 3.921, 11.572], [3.911, 1.311, 10.89], [7.414, 4.981, 6.753], [9.093, 9.125, 10.445], [8.862, 10.507, 11.239], [2.658, 4.115, 19.575], [6.449, 1.196, 19.206], [4.101, 9.122, 17.747], [4.196, 5.584, 19.939], [5.17, 8.103, 20.883], [5.487, 2.764, 16.065], [6.428, 3.839, 18.389], [9.355, 8.041, 16.074], [2.898, 7.183, 18.229], [7.033, 6.043, 19.379], [1.585, 9.72, 24.464], [4.308, 2.53, 20.132], [1.583, 3.035, 22.939], [1.26, 0.61, 17.49], [5.082, 8.284, 22.944], [8.654, 9.71, 16.668], [3.333, 6.881, 22.458], [1.772, 5.783, 20.454], [8.584, 9.716, 24.469], [6.832, 9.403, 22.652], [1.582, 1.659, 24.411], [0.96, 6.42, 16.172], [8.842, 8.086, 20.784], [3.335, 0.37, 24.036], [9.379, 6.168, 15.518], [8.351, 4.579, 18.856], [1.583, 6.91, 24.414], [-0.167, 9.403, 22.648], [-0.164, 6.882, 22.457], [1.114, 10.725, 19.641], [-0.167, 4.153, 22.646], [5.083, 3.036, 22.939], [6.834, 0.369, 24.037], [1.581, 4.468, 24.465], [6.832, 6.883, 22.458], [4.711, 10.888, 17.355], [3.332, 1.632, 22.455], [6.834, 5.619, 24.037], [-0.164, 1.631, 22.453], [8.583, 3.035, 22.938], [2.736, 1.72, 18.426], [5.084, 4.464, 24.468], [9.616, 5.436, 20.07], [3.333, 5.619, 24.04], [6.834, 1.631, 22.454], [5.292, 5.549, 18.249], [-0.166, 5.619, 24.036], [8.584, 6.906, 24.412], [10.05, 9.442, 19.743], [3.334, 4.154, 22.651], [0.108, 7.704, 18.693], [8.583, 8.285, 22.943], [3.5, 9.561, 19.614], [3.336, 9.406, 22.647], [8.583, 1.655, 24.407], [8.801, 0.356, 20.567], [1.584, 8.286, 22.942], [3.314, 7.402, 20.317], [-0.166, 0.37, 24.035], [2.815, 4.312, 15.359], [2.849, 1.056, 20.389], [1.734, 2.776, 20.774], [5.083, 9.713, 24.473], [1.191, 2.238, 16.299], [8.584, 4.466, 24.466], [9.915, 10.517, 17.981], [4.908, 2.252, 18.144], [4.829, 8.471, 15.783], [6.934, 7.919, 19.873], [5.084, 1.654, 24.406], [6.834, 4.154, 22.649], [5.08, 6.905, 24.414], [8.01, 1.728, 19.789], [5.844, 7.963, 14.465], [4.098, 7.522, 12.026], [7.298, 0.33, 15.634], [0.56, 6.658, 11.756], [6.617, 9.439, 13.644], [5.047, 3.654, 13.358], [3.912, 4.048, 17.933], [5.17, 5.595, 16.099], [3.916, 8.851, 13.31], [2.166, 10.665, 14.419], [1.291, 8.19, 20.818], [10.407, 10.387, 15.56], [5.633, 4.196, 15.084], [7.149, 7.145, 15.182], [0.209, 6.624, 20.602], [8.694, 5.333, 17.136], [1.358, 4.043, 16.204], [1.167, 8.47, 11.573], [-0.036, 4.38, 15.121], [7.306, 4.415, 14.874], [8.872, 2.442, 18.423], [5.456, 7.71, 18.34], [2.025, 9.244, 17.067], [2.774, 8.316, 11.022], [9.115, 5.249, 10.966], [1.353, 7.551, 17.446], [8.157, 3.226, 20.751]]}, "run_times": ["melt and quench of 2 cells with the learned potential PET-MAD, 64 runs (172 atoms): 2,213 to 8,244 s each on 4 vCPUs (AMD EPYC, Intel Xeon).", "r²SCAN relaxation, 128 runs (172 atoms): 115 to 1,035 s each on 16 vCPUs (AMD EPYC, Intel Xeon).", "HSE06 single point, 4 runs (172 atoms): 483 to 725 s each on 16 vCPUs (AMD EPYC, Intel Xeon)."]}